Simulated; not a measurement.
{"material": "amorphous Ta₅₆Pb₂₉Ti₈Ge₇ oxide", "family": "optical oxide films and glasses", "design": {"base": "Ta", "second": "Ti", "second_percent": 8, "third": "Pb", "third_percent": 29, "fourth": "Ge", "fourth_percent": 7}, "nominal_atomic_percent": {"Ge": 2.34, "O": 66.56, "Pb": 9.7, "Ta": 18.73, "Ti": 2.68}, "method": "One cell of this glass, which learned potentials quenched from the melt and DFT then relaxed. One cell's values scatter about the glass's. Springs kept the hot anions from pairing. So fast a quench leaves more disorder than a real glass has, and the composition may really crystallise or unmix. VASP then calculated the cells in r²SCAN+rVV10 at one k-point, without spin. A learned potential proposes how the ions follow a strain or a field, and directions in which it slides are pinned. That can leave one cell's modulus a fifth too high. The moduli are Voigt's averages, an upper bound. Neighbours are counted within 1.32 times the cation's usual distance to its three nearest anions, and their means are over the cations. The mean bond length averages each kind of bond's median. The formation energy is from the elements' crystals and molecules, with no correction. The electrons' responses are plain r²SCAN's. The spectrum is of independent electrons on a finer mesh, with the empty bands raised by HSE06's shift. Tauc's line is fitted where α is 30,000 to 200,000 per cm, and no gap is given where it ends well below the cells' lowest transitions. The index is at 633 nm, from ε∞ in a finite field, with that spectrum's dispersion.", "check_against_measurements": {"summary": "Against measurements on dense films and bulk glasses of oxides and oxynitrides, this method's mean error, and its root-mean-square error in a change, were: density 1% low and 5% (45 cases); Young's modulus 18% low and 21% (29 cases); index 1% high and 3% (34 cases); dielectric constant κ 3% low and 37% (76 cases); Tauc gap 13% low and 23% (31 cases, and 1 with no value). Over amorphous materials of all sorts, they were 1% high and 2% for 50 bond lengths, and 1% high and 13% for 53 coordination numbers. No formation energy or thermal conductivity was compared.", "properties": {"density": {"bar": "met", "least_change_taken_as_resolved": "12%"}, "Young's modulus": {"bar": "missed, with an error in a change of 21% (23% among films), against a bar of 11% and 64% for predicting no change", "least_change_taken_as_resolved": "26%"}, "refractive index": {"bar": "missed, with an error in a change of 4.1% among films, against a bar of 3.5% and 19% for predicting no change", "least_change_taken_as_resolved": "7%"}, "dielectric constant κ": {"bar": "missed, with an error in a change of 37% (45% among films), against a bar of 15% and 90% for predicting no change", "least_change_taken_as_resolved": "57%"}, "Tauc gap": {"bar": "missed, with an error in a change of 23%, against a bar of 9% and 39% for predicting no change", "least_change_taken_as_resolved": "26%"}, "mean bond length": {"bar": "missed, with an error in a change of 2.7% among films, against a bar of 2% and 22% for predicting no change", "least_change_taken_as_resolved": "4%"}, "mean coordination number": {"bar": "missed, with an error in a change of 13% (15% among films), against a bar of 10% and 69% for predicting no change", "least_change_taken_as_resolved": "17%"}}}, "atoms_in_the_cell": {"Ge": 3, "O": 64, "Pb": 9, "Ta": 18, "Ti": 2}, "density_g_per_cm3": 7.314, "youngs_modulus_gpa": 59.426, "mean_coordination": 5.656, "mean_bond_length_angstrom": 2.143, "formation_energy_ev_per_atom": -2.621, "static_dielectric_constant": 19.006, "refractive_index": 2.111, "tauc_gap_ev": 4.235, "bulk_modulus_gpa": 50.974, "shear_modulus_gpa": 22.756, "electronic_dielectric_constant": 4.254, "hse06_gap_between_levels_at_gamma_ev": 4.209, "failures": [], "structure_from_the_learned_potential": {"cubic_cell_side_angstrom": 11.404, "positions_angstrom": {"Ge": [[2.389, 4.022, 4.094], [7.848, 8.69, 1.241], [1.728, 9.678, 10.36]], "O": [[3.134, 9.454, 9.295], [2.03, 7.091, 8.455], [6.851, 0.21, 7.691], [10.42, 1.387, 3.199], [10.197, 3.337, 0.882], [3.25, 5.476, 3.635], [0.247, 0.583, 0.855], [2.329, 9.898, 6.95], [1.044, 6.838, 3.98], [8.441, 3.563, 2.972], [7.876, 7.62, 9.595], [8.165, 9.859, 5.571], [3.547, 1.745, 10.501], [10.602, 5.779, 1.9], [8.429, 0.642, 1.414], [3.044, 7.861, 2.192], [7.598, 3.084, 7.887], [0.189, 5.057, 10.689], [9.533, 1.244, 10.702], [7.238, 4.445, 5.492], [10.946, 2.802, 5.691], [9.298, 0.625, 6.809], [1.623, 0.203, 9.881], [3.569, 5.529, 10.48], [4.935, 7.312, 3.901], [9.621, 8.934, 7.76], [6.554, 1.273, 10.503], [10.532, 7.048, 9.188], [0.134, 11.317, 5.345], [1.781, 4.589, 8.688], [7.066, 10.065, 0.465], [9.353, 8.505, 0.282], [1.466, 2.864, 0.508], [11.354, 9.616, 9.998], [2.027, 9.323, 4.1], [6.831, 9.124, 7.742], [4.736, 10.635, 3.02], [1.797, 4.264, 5.696], [6.751, 7.377, 1.234], [5.995, 2.329, 5.893], [10.751, 3.175, 8.429], [8.61, 10.414, 9.533], [1.647, 7.867, 10.879], [5.959, 4.646, 3.256], [3.174, 7.673, 5.931], [6.347, 5.374, 8.43], [9.952, 7.622, 5.358], [1.606, 1.973, 7.503], [3.468, 2.736, 3.854], [4.942, 5.296, 6.023], [1.84, 5.76, 0.96], [8.505, 8.981, 2.89], [4.716, 3.112, 8.226], [11.174, 5.521, 6.922], [6.967, 7.38, 5.868], [3.255, 0.425, 4.967], [8.603, 6.251, 7.467], [8.282, 1.767, 4.891], [7.834, 6.52, 3.708], [5.947, 1.802, 3.136], [0.966, 3.952, 3.026], [2.34, 10.365, 0.493], [4.945, 7.542, 8.166], [3.266, 1.08, 1.748]], "Pb": [[5.171, 3.236, 10.463], [10.732, 5.298, 4.399], [8.242, 5.443, 1.6], [9.566, 4.584, 9.575], [4.199, 5.949, 1.425], [10.98, 0.821, 8.821], [3.463, 0.916, 8.316], [0.638, 7.871, 1.658], [4.444, 9.463, 1.174]], "Ta": [[7.553, 1.615, 6.784], [0.448, 4.448, 1.169], [10.104, 1.51, 1.268], [2.813, 7.377, 4.081], [5.886, 4.081, 7.142], [7.014, 3.158, 4.003], [10.213, 1.304, 5.065], [8.357, 8.224, 4.644], [7.895, 0.187, 10.986], [6.078, 6.054, 4.608], [6.93, 7.215, 8.062], [1.897, 10.638, 5.335], [0.883, 3.702, 7.346], [3.276, 8.223, 7.777], [2.117, 1.088, 0.215], [9.705, 8.668, 9.783], [4.251, 0.993, 3.33], [1.856, 6.004, 10.123]], "Ti": [[8.171, 10.18, 7.436], [10.194, 6.973, 7.27]]}}, "structure_relaxed_by_dft": {"cubic_cell_side_angstrom": 11.361, "positions_angstrom": {"Ge": [[2.431, 4.04, 4.074], [7.792, 8.668, 1.232], [1.714, 9.635, 10.322]], "O": [[3.188, 9.394, 9.329], [2.0, 7.071, 8.403], [6.823, 0.21, 7.679], [10.393, 1.425, 3.151], [10.134, 3.377, 0.821], [3.328, 5.492, 3.658], [0.172, 0.566, 0.744], [2.293, 9.876, 7.001], [1.091, 6.807, 4.008], [8.393, 3.51, 2.873], [7.859, 7.577, 9.576], [8.087, 9.819, 5.557], [3.478, 1.797, 10.474], [10.552, 5.776, 1.908], [8.382, 0.638, 1.371], [3.042, 7.87, 2.176], [7.587, 3.085, 7.868], [0.188, 5.033, 10.638], [9.397, 1.349, 10.592], [7.193, 4.415, 5.465], [10.947, 2.815, 5.654], [9.274, 0.623, 6.765], [1.664, 0.168, 9.831], [3.577, 5.504, 10.413], [4.964, 7.363, 3.871], [9.554, 8.874, 7.725], [6.421, 1.269, 10.448], [10.515, 7.016, 9.151], [0.145, 11.292, 5.317], [1.787, 4.551, 8.662], [7.017, 10.038, 0.436], [9.313, 8.464, 0.296], [1.418, 2.826, 0.579], [11.3, 9.585, 9.945], [2.045, 9.325, 4.107], [6.767, 9.071, 7.746], [4.734, 10.557, 3.053], [1.88, 4.221, 5.701], [6.674, 7.364, 1.216], [5.955, 2.304, 5.869], [10.717, 3.117, 8.369], [8.579, 10.377, 9.488], [1.628, 7.835, 10.838], [5.915, 4.615, 3.217], [3.246, 7.73, 5.915], [6.322, 5.324, 8.453], [9.894, 7.576, 5.346], [1.633, 1.918, 7.465], [3.497, 2.744, 3.774], [4.905, 5.282, 6.023], [1.852, 5.738, 0.933], [8.442, 8.953, 2.881], [4.687, 3.087, 8.207], [11.155, 5.468, 6.892], [6.937, 7.318, 5.878], [3.282, 0.447, 5.001], [8.588, 6.172, 7.469], [8.268, 1.804, 4.876], [7.778, 6.477, 3.699], [5.959, 1.747, 3.116], [0.986, 3.993, 3.035], [2.263, 10.313, 0.533], [4.933, 7.449, 8.191], [3.263, 1.014, 1.745]], "Pb": [[5.111, 3.296, 10.438], [10.692, 5.294, 4.388], [8.234, 5.426, 1.551], [9.49, 4.47, 9.543], [4.24, 5.971, 1.38], [10.931, 0.777, 8.778], [3.508, 0.875, 8.304], [0.642, 7.891, 1.679], [4.428, 9.471, 1.143]], "Ta": [[7.527, 1.616, 6.757], [0.45, 4.445, 1.166], [10.036, 1.542, 1.226], [2.852, 7.401, 4.075], [5.86, 4.064, 7.132], [6.984, 3.135, 3.955], [10.195, 1.318, 5.025], [8.296, 8.177, 4.632], [7.811, 0.223, 10.898], [6.012, 6.014, 4.575], [6.91, 7.161, 8.029], [1.907, 10.619, 5.369], [0.914, 3.655, 7.309], [3.289, 8.198, 7.787], [2.097, 1.061, 0.226], [9.652, 8.621, 9.749], [4.25, 0.961, 3.344], [1.847, 5.979, 10.08]], "Ti": [[8.106, 10.127, 7.404], [10.177, 6.915, 7.258]]}}, "run_times": ["melt and quench on the learned potential PET-MAD-S 1.6 (with VASP's single points, to correct its pressure), 6 runs (96 to 102 atoms): 8,726 to 9,168 s each on 4 vCPUs (AMD EPYC).", "r²SCAN+rVV10 relaxation in VASP, 6 runs (96 to 102 atoms): 1,599 to 7,457 s each on 16 vCPUs (AMD EPYC).", "r²SCAN response to a field in VASP, 4 runs (96 to 102 atoms): 2,172 to 2,923 s each on 16 vCPUs (AMD EPYC).", "r²SCAN response to a field in VASP (again, by damped steps, as the Born charges had missed their sum rule), 4 runs (96 to 102 atoms): 2,531 to 4,950 s each on 16 vCPUs (AMD EPYC, Intel Xeon).", "r²SCAN+rVV10 force constants in VASP, 4 runs (96 to 102 atoms): 1,042 to 2,173 s each on 16 vCPUs (AMD EPYC, Intel Xeon).", "r²SCAN+rVV10 elastic constants in VASP, 6 runs (96 to 102 atoms): 1,098 to 3,086 s each on 16 vCPUs (AMD EPYC).", "HSE06 levels in VASP, 4 runs (96 to 102 atoms): 269 to 531 s each on 16 vCPUs (AMD EPYC).", "r²SCAN optical spectrum in VASP, 4 runs (96 to 102 atoms): 415 to 1,358 s each on 16 vCPUs (AMD EPYC)."]}